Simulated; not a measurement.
{"formula": "Zr3Fe", "space_group": "C2/m", "property": "magnetic moments under pressure", "method": {"name": "r²SCAN, from cells of slightly less and more volume with the shape and atoms relaxed, at 0 K", "program": "dft", "known_error": "In our tests of r²SCAN on three strongly magnetic metals, the net moment's fall with pressure was within 12% of the measured one in two of them, but three times too small in YFe₂, and in 29 crystals whose d ln m/d ln V was 1 or more, another meta-GGA found no magnetic order in half, and typically differed by a factor of two in the rest."}, "notes": ["The remaining notes are on the crystal's structure and ground state.", "r²SCAN puts the magnetic metals Cr, Fe and Co too low in energy beside many of their compounds, so one that has been made can seem unstable, most of all where that element is among its competing phases.", "r²SCAN can give a metal moments that are too large, or that the real one lacks, and can choose the wrong order."], "caution": "The crystal's structure or ground state is in some doubt; see the notes after the results.", "values": {"log_moment_slope_with_log_volume": 2.24, "hydrostatic_bulk_modulus_GPa": 99.0}, "structure": {"cell": {"a": 11.049, "b": 3.307, "c": 8.852, "beta": 91.86}, "sites": [["Zr", "4i", 0.0717, 0, 0.2599], ["Zr", "4i", 0.3594, 0, 0.4363], ["Zr", "4i", 0.3662, 0, 0.0535], ["Fe", "4i", 0.2381, 0, 0.7634]], "relaxed_in": "r²SCAN", "starting_structure": "a measured one from the Crystallography Open Database"}, "ground_state": {"method": "r²SCAN", "program": "dft", "energy_above_hull_meV_per_atom": 77, "magnetic_order": "antiferromagnetic"}, "notes_on_the_results": {"notes": ["With 2% less and more volume (steps of 0.02 in ln V), and the shape and atoms relaxed, in the same magnetic order, the pressure changes by +2.05 and −1.91 GPa, which is a bulk modulus of 99.0 GPa. Each 1% of volume changes a by 0.35%, b by 0.36% and c by 0.29%, and the angles too.", "The integral of the spin density's size, which is 0.73 μB per atom, changes by −4.58% when squeezed and by +4.37% when stretched, so d ln m/d ln V is 2.24.", "The remaining notes are on the crystal's structure and ground state.", "The crystal's relaxation began in space group Cmcm with 8 atoms in the primitive cell, and didn't keep that symmetry.", "Against the structure on which the magnetic orders were first compared, the lowest one's relaxation strains the crystal by up to 1.6% and shifts atoms by up to 0.12 Å."]}, "run_times": {"this_property": ["r²SCAN relaxation in a fixed cell, 7 runs (16 atoms, 320 k-points, spin-polarised): from 40 s (1 step) to 2.5 min (4 steps) on 16 vCPUs, summing to 9.8 min."]}}